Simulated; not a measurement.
{"formula": "BaBeSiO4", "space_group": "Cm", "property": "phonon spectrum", "method": {"name": "harmonic phonons by finite displacements in r²SCAN", "program": "Our DFT code for the forces and phonopy 4.13 for the interpolation, with our own scripts for the force constants and sums", "known_error": "In our tests of r²SCAN, 11 of 136 crystals with a measured structure had an imaginary mode, and in 7 crystals whose lowest mode was at 20i to 73i cm⁻¹, VASP's lay within 9 cm⁻¹ of it."}, "notes": ["The force constants are from frozen waves at 6 distinct wavevectors, on a superlattice that is at least 10 Å across.", "The LO–TO splitting is from Born charges and ε∞ found by perturbation theory in our DFT code with r²SCAN.", "The optical frequencies at Γ are without the shift of the longitudinal modes.", "The zone's boundary is listed only where a wave doubles the cell.", "The dispersion's lines are in the reciprocal axes of the conventional cell, and run from Γ up to the wave that doubles the primitive cell. A point with * is interpolated, which is least sure for the lowest branches, and can make a real mode imaginary. At ζ = 0 the longitudinal modes have their shift for that direction.", "A negative frequency is an imaginary one.", "Wavevectors q are in the reciprocal axes of the conventional cell.", "The remaining notes are on the crystal's structure and ground state.", "A real form can lie above another if it is made at high pressure or temperature. DFT can also misrank two forms, as r²SCAN puts rutile above anatase, and hcp Co above bcc.", "The gap in r²SCAN is typically 20 to 30% too narrow, by our tests."], "caution": "Some of these results are doubtful; see the notes after them.", "structure": {"cell": {"a": 8.804, "b": 5.241, "c": 5.024, "beta": 124.39}, "sites": [["Ba", "2a", 0, 0, 0], ["Be", "2a", 0.2711, 0, 0.7694], ["Si", "2a", 0.5198, 0, 0.5183], ["O", "2a", 0.3432, 0, 0.1457], ["O", "2a", 0.452, 0, 0.7595], ["O", "4b", 0.1458, 0.2491, 0.5878]], "relaxed_in": "r²SCAN", "starting_structure": "a calculated one from the Materials Project"}, "values": {"has_imaginary_modes": true, "most_imaginary_frequency_cm-1": -28, "most_imaginary_at": "q = (0, 0, 1/2)", "highest_frequency_cm-1": 1064, "optical_frequencies_at_gamma_cm-1": [60, 86, 127, 150, 169, 279, 395, 412, 493, 511, 515, 731, 735, 738, 939, 940, 948, 977], "highest_longitudinal_frequency_at_gamma_cm-1": 1064, "frequencies_at_zone_boundary_cm-1": {"q = (0, 0, 1/2)": [-28, 74, 86, 89, 141, 152, 268, 297, 324, 342, 418, 464, 478, 498, 727, 741, 760, 938, 951, 988, 1056], "q = (1, 0, 1/2)": [30, 49, 69, 107, 122, 168, 266, 266, 332, 376, 400, 465, 469, 503, 729, 740, 764, 941, 948, 988, 1053], "q = (1/2, 1/2, 0)": [39, 82, 109, 119, 124, 228, 262, 284, 324, 351, 368, 487, 499, 511, 716, 736, 743, 940, 949, 994, 1054], "q = (1/2, 1/2, 1/2)": [40, 78, 91, 99, 143, 255, 282, 301, 312, 376, 388, 448, 449, 549, 685, 752, 757, 944, 948, 1002, 1052], "q = (1, 0, 0)": [73, 79, 85, 93, 165, 230, 264, 287, 314, 364, 385, 429, 486, 558, 689, 746, 749, 940, 945, 1005, 1056]}, "dispersion_cm-1": {"(ζ, 0, 0)": {"ζ = 0": [0, 0, 0, 60, 86, 128, 169, 194, 283, 395, 415, 493, 512, 559, 732, 735, 765, 939, 943, 972, 1063], "ζ = 1/4*": [36, 40, 61, 74, 115, 138, 184, 189, 289, 389, 410, 487, 505, 561, 731, 735, 756, 940, 943, 979, 1061], "ζ = 1/2*": [56, 64, 84, 112, 151, 160, 199, 228, 303, 374, 401, 470, 491, 564, 720, 738, 747, 940, 944, 994, 1058], "ζ = 3/4*": [71, 72, 89, 102, 167, 198, 252, 265, 317, 362, 391, 445, 484, 562, 699, 743, 748, 940, 945, 1003, 1056], "ζ = 1": [73, 79, 85, 93, 165, 230, 264, 287, 314, 364, 385, 429, 486, 558, 689, 746, 749, 940, 945, 1005, 1056]}, "(0, ζ, 0)": {"ζ = 0": [0, 0, 0, 62, 99, 127, 150, 213, 279, 395, 412, 511, 515, 546, 731, 738, 755, 940, 948, 977, 1053], "ζ = 1/4*": [39, 56, 93, 104, 134, 149, 177, 242, 284, 385, 397, 504, 512, 541, 719, 734, 750, 940, 948, 985, 1054], "ζ = 1/2*": [62, 91, 110, 150, 152, 192, 235, 292, 313, 359, 373, 486, 503, 528, 676, 740, 767, 941, 953, 989, 1052], "ζ = 3/4*": [69, 88, 98, 162, 173, 218, 240, 297, 302, 358, 383, 458, 491, 539, 670, 746, 770, 943, 950, 995, 1051], "ζ = 1": [73, 79, 85, 93, 165, 230, 264, 287, 314, 364, 385, 429, 486, 558, 689, 746, 749, 940, 945, 1005, 1056]}, "(0, 0, ζ)": {"ζ = 0": [0, 0, 0, 60, 86, 133, 169, 189, 282, 395, 414, 493, 514, 557, 733, 735, 764, 939, 941, 976, 1057], "ζ = 1/8*": [-7, 33, 57, 68, 117, 133, 170, 190, 291, 391, 414, 491, 507, 550, 733, 735, 762, 939, 942, 980, 1056], "ζ = 1/4*": [-20, 58, 69, 103, 134, 150, 192, 214, 312, 378, 414, 486, 489, 531, 733, 738, 760, 939, 946, 986, 1054], "ζ = 3/8*": [-26, 70, 81, 96, 139, 152, 241, 263, 329, 358, 416, 471, 480, 509, 730, 740, 759, 938, 949, 989, 1055], "ζ = 1/2": [-28, 74, 86, 89, 141, 152, 268, 297, 324, 342, 418, 464, 478, 498, 727, 741, 760, 938, 951, 988, 1056]}}, "density_of_states": {"bin_width_cm-1": 100, "percent_of_modes": [13, 14, 11, 12, 10, 5, 3, 11, 0, 14, 5], "percent_imaginary": 0.1}, "mean_frequency_cm-1": null, "zero_point_energy_meV_per_atom": null, "vibrational_entropy_J_per_K_mol_atoms": null, "isochoric_heat_capacity_J_per_K_mol_atoms": null}, "ground_state": {"method": "r²SCAN", "program": "our DFT code", "energy_above_hull_meV_per_atom": 8, "magnetic_order": "none"}, "notes_on_the_results": {"notes": ["There are imaginary modes at 1 of the 6 wavevectors that were calculated. The lowest calculated mode is 28i cm⁻¹ at q = (0, 0, 1/2). It has 79% of its kinetic energy on O and 20% on Ba. O moves furthest. So the crystal would distort at 0 K, unless zero-point motion prevents it. Heat can make such a structure stable, which harmonic phonons can't show.", "The sums over the modes don't count as values, since they need every mode to be real. With every imaginary mode taken as a real one of the same size, the sums over the zone give a mean frequency of 471 cm⁻¹, a zero-point energy of 87.6 meV per atom, and at 298 K an entropy of 18.2 and a heat capacity of 16.4 J/(K·mol of atoms). The lowest gap in the spectrum runs from 336 to 342 cm⁻¹.", "The remaining notes are on the crystal's structure and ground state.", "The crystal lies 8 meV per atom above another structure of this formula, one from our own calculations in space group P6_3."]}, "run_times": {"this_property": ["Our DFT code, r²SCAN single point, 108 runs: from 10 s (7 atoms, 128 k-points) to 18 s (14 atoms, 64 k-points) on 4 vCPUs (AMD EPYC), summing to 27 min.", "Our DFT code, r²SCAN DFPT permittivity and Born charges with their ground state (7 atoms, 105 k-points, further k-points of its own for the field's response): 9 s on 16 vCPUs (AMD EPYC).", "phonopy, phonon spectrum and thermal properties from given force constants (7 atoms): 2 s on 4 vCPUs (Intel Xeon).", "phonopy, phonon density of states from given force constants (7 atoms): 2 s on 4 vCPUs (Intel Xeon).", "phonopy, phonon dispersion from given force constants (7 atoms): 2 s on 4 vCPUs (Intel Xeon).", "Together these used 1.8 vCPU-hours."]}}